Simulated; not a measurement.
{"formula": "Cs2SnI4Br2", "space_group": "C2/m", "property": "Mössbauer parameters", "of": {"nucleus": "119Sn"}, "method": {"name": "r²SCAN+rVV10", "program": "dft", "known_error": "In our tests its isomer shifts missed 27 measured ones by 0.12 mm/s on average, and its splittings were typically a quarter off, and too large for tin(II)."}, "notes": ["The parameters are for atoms at rest. Velocities are for the γ ray of 23.87 keV. The splitting has the sign of eQVzz, for the excited level's tabulated quadrupole moment Q of −132 mb (Stone, IAEA, INDC(NDS)-0833, 2021).", "The isomer shift is against CaSnO₃ or SnO₂, from the density at the nucleus by a straight line that is fitted to the measured shifts of 27 sites. How well it ranks similar crystals hasn't been tested.", "Spin–orbit coupling is left out, which can move the gradients at and beside Sn and I. In our tests it moved some heavy elements' by next to nothing, and Bi's in Bi₂Se₃ by over half."], "caution": "The crystal's structure or ground state is in some doubt; see the notes after the results.", "structure": {"cell": {"a": 13.805, "b": 8.098, "c": 8.124, "beta": 126.07}, "sites": [["Cs", "4i", 0.2497, 0, 0.7597], ["Sn", "2a", 0, 0, 0], ["I", "8j", 0.0076, 0.2497, 0.2567], ["Br", "4i", 0.2372, 0, 0.2238]], "relaxed_in": "r²SCAN+rVV10", "starting_structure": "a calculated one from the Alexandria database"}, "values": {"sites": {"Sn": {"isomer_shift_mm_per_s": 1.31, "quadrupole_splitting_mm_per_s": -0.09, "Vzz_1e21_V_per_m2": 1.12, "asymmetry": 0.07, "Vzz_axis": "towards a neighbouring Br"}}}, "ground_state": {"method": "r²SCAN+rVV10", "program": "dft", "energy_above_hull_meV_per_atom": 9, "magnetic_order": "none"}, "notes_on_the_results": {"notes": ["By Löwdin's projections, Sn's valence shell holds 1.27 s and 2.04 p electrons, of which the p orbital along the axis of Vzz holds 0.64 electrons, and the two across it 0.70 each on average. These counts move charge from anions to cations, so they compare only between sites with like neighbours, and to about 0.03 electron. In our tests an imbalance of under 0.2 electron followed the gradient poorly. In a few test crystals an s electron was worth about +3.6 mm/s of shift, and a p electron −0.4.", "The remaining notes are on the crystal's structure and ground state.", "In r²SCAN+rVV10, a gap as narrow as this crystal's is often half the real one, or less."]}, "run_times": {"this_property": ["r²SCAN+rVV10 single point with electric field gradients (9 atoms, 5×5×5 k-mesh): 19 s on 16 vCPUs (Intel Xeon).", "r²SCAN+rVV10 single point (9 atoms, 5×5×5 k-mesh): 9 s on 16 vCPUs (AMD EPYC).", "Together these used 7.5 vCPU-minutes."]}}